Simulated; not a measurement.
{"formula": "DyAgTe2", "space_group": "P-42_1m", "property": "large polarons", "method": {"name": "r²SCAN+rVV10, by Fröhlich's model and Feynman's solution of it, from the band masses, the Born charges and the vibrations at Γ, with the response to a field in r²SCAN", "program": "our DFT code", "known_error": "In our tests on six simple semiconductors and halides, the electrons' coupling lay within 20% of the value that follows from measurements in five (listed by Devreese, arXiv:cond-mat/0004497) and was half of it in CuCl (whose measured phonon we took from memory), and holes, edges of d or f bands and compounds of Pb, Bi or Po weren't tested; none of those tests used our PAW files with 4f in the core."}, "notes": ["Spin–orbit coupling is left out. Where an edge is made of the levels of Te, other than s levels, it can change that carrier's mass severalfold, and the other values change with the mass.", "With 4f held in the core, the band edges are those of the other electrons, and the real crystal may have a 4f level between them.", "Masses are in electron masses, at the polar phonons' energy from each band edge, and α is the Fröhlich coupling. The model leaves out short-range forces, which can trap a carrier whatever its α.", "Here k is in the reciprocal vectors of the cell that is given.", "The remaining notes are on the crystal's structure and ground state.", "Dy is calculated as trivalent, with its 4f electrons held in the core, so their moment and levels are left out. Its PAW file is pslibrary's, regenerated with an added f projector that was set by agreement with VASP.", "r²SCAN+rVV10 puts Cu's and Ag's filled d levels too high, so such a compound's gap is typically 0.6 to 1.1 eV too narrow, and can close.", "The ground state's values with spin–orbit coupling are our DFT code's without it, plus the changes that VASP finds in r²SCAN, since our DFT code can't add it with our PAW files that hold 4f electrons in the core."], "caution": "Some of these results are doubtful; see the notes after them.", "structure": {"cell": {"a": 7.088, "c": 4.623}, "sites": [["Ag", "2a", 0, 0, 0], ["Dy", "2c", 0, 0.5, 0.1953], ["Te", "4e", 0.203, 0.703, 0.7096]], "relaxed_in": "r²SCAN+rVV10", "starting_structure": "a calculated one from the Materials Project"}, "values": {"electron_frohlich_coupling": 0.739, "electron_polaron_binding_meV": 13, "electron_polaron_mass_m_e": 0.39, "hole_frohlich_coupling": 0.794, "hole_polaron_binding_meV": 14, "hole_polaron_mass_m_e": 0.48, "mean_longitudinal_polar_phonon_meV": 18}, "ground_state": {"method": "r²SCAN+rVV10", "program": "our DFT code", "energy_above_hull_meV_per_atom": 0, "magnetic_order_without_4f_moments": "none"}, "notes_on_the_results": {"notes": ["ε∞ is 9.95 and ε₀ is 17.7, and 1/ε∞ − 1/ε₀, as a mean over directions, is 0.0442. The longitudinal polar modes that screen most lie between 15 and 21 meV.", "Electrons, at a point near k = (0, 0, 0.06): the conductivity mass is 0.34, and α uses ⟨√m⟩² = 0.36. Summed over the polar modes, α is 0.74, and with a mean phonon of 18 meV the length √(ħ/2mω) is 24.2 Å. The polaron is bound by 13.4 meV, and its mass is 0.39.", "Holes, at Γ: the conductivity mass is 0.41, and α uses ⟨√m⟩² = 0.42. Summed over the polar modes, α is 0.79, and with a mean phonon of 18 meV the length √(ħ/2mω) is 22.5 Å. The polaron is bound by 14.5 meV, and its mass is 0.48.", "With so narrow a calculated gap, ε∞ and a light band's mass can be far off, and the polarons' values with them.", "The remaining notes are on the crystal's structure and ground state.", "Learned potentials relaxed some other structures of this formula and put them higher, and DFT didn't calculate them, so one may still be lower."]}, "run_times": {"this_property": ["Our DFT code, r²SCAN+rVV10 finite-difference Γ-point phonons with their ground state (8 atoms, 90 k-points): 91 s on 16 vCPUs (AMD EPYC).", "Our DFT code, r²SCAN DFPT permittivity and Born charges with their ground state (8 atoms, 90 k-points, 1,400-point k-mesh for the field's response in a reduced basis): 2.6 min on 16 vCPUs (AMD EPYC).", "Our DFT code, r²SCAN+rVV10 single point with band energies, 2 runs (8 atoms, 48 k-points, bands at 49 k-points): 22 s each on 4 vCPUs (Intel Xeon).", "Together these used 69 vCPU-minutes."]}}